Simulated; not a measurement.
{"formula": "LaAu3F12", "space_group": "R-3c", "property": "spin–orbit splittings at the band edges", "method": {"name": "r²SCAN with spin–orbit coupling", "program": "dft", "known_error": "In our tests on 11 semiconductors with no atom heavier than tellurium, r²SCAN's split-off energies were typically 5% under the measured ones (in Carrier and Wei, arXiv:cond-mat/0403409), while its gaps are usually too narrow, and its spin splittings have had only one test against measurement (Sakano et al., arXiv:1205.3005)."}, "notes": ["The bands, and so the gap, were made self-consistent with spin–orbit coupling, with no atom moved.", "The crystal has an inversion, which with time reversal keeps every level twofold, so no band's spins are split.", "Coordinates of k are in the reciprocal axes of the conventional cell.", "The remaining notes are on the crystal's structure and ground state.", "In our tests on compounds of Rh, Ir, Pd, Pt or Au with oxygen or a halogen, the gap in r²SCAN was typically 30 to 50% narrower than HSE06's, which may itself be too wide.", "With spin–orbit coupling a gap in r²SCAN is usually too narrow, so it needn't be nearer the real one than the gap without."], "caution": "The crystal's structure or ground state is in some doubt; see the notes after the results.", "values": {"r²SCAN_gap_without_the_coupling_eV": 2.82, "r²SCAN_gap_with_the_coupling_eV": 2.69, "valence_top_at": "near k = (0, 0, 0.25)", "conduction_bottom_at": "near k = (0.42, 0.42, 0)", "valence_spin_splitting_meV": 0, "valence_spin_splitting_coefficient_α_eV_Å": 0, "conduction_spin_splitting_meV": 0, "conduction_spin_splitting_coefficient_α_eV_Å": 0}, "structure": {"cell": {"a": 10.627, "c": 16.326}, "sites": [["La", "6a", 0, 0, 0.25], ["Au", "18e", 0.412, 0, 0.25], ["F", "18e", 0.2284, 0, 0.25], ["F", "18e", 0.5913, 0, 0.25], ["F", "36f", 0.0143, 0.1628, 0.8612]], "relaxed_in": "r²SCAN", "starting_structure": "a measured one from the Crystallography Open Database"}, "ground_state": {"method": "r²SCAN", "program": "dft", "energy_above_hull_meV_per_atom": 0, "magnetic_order": "none"}, "notes_on_the_results": {"notes": ["Without the coupling, neither edge is a threefold level that lies clear of the other bands, so no split-off energy is given.", "The remaining notes are on the crystal's structure and ground state.", "The ground state's band edges weren't searched for again with spin–orbit coupling, so its gap with that may be too wide."]}, "run_times": {"this_property": ["r²SCAN+SOC single point with band energies (32 atoms, 3×3×3 k-mesh, with a search for the band edges over many further k-points): 29 s on 16 vCPUs (AMD EPYC)."]}}